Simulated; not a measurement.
{"formula": "Zr2Ag3Al2", "space_group": "Cmmm", "property": "relaxed structure and formation energy", "method": {"name": "r²SCAN", "program": "dft", "known_error": "On alloys and other crystals with few anions or none in our tests, it missed measured formation enthalpies by 0.05 eV per atom and volumes by 1.5% on average. Its competing phases and elements may have used any of our builds. Put on one zero, their energies agreed within 0.13 meV per atom in nine of ten, but about one magnetic run in fifty ended in another state."}, "notes": ["A learned potential took the relaxation's first steps, and DFT finished it. No distortion of lower symmetry was looked for, except any that an order of spins or orbitals brings, so the crystal may be unstable against one.", "The hull is built from a list of measured and predicted phases of these elements, in the same method. Most of those were relaxed by a learned potential and then loosely by DFT, which in a few left the potential's cell as it was.", "In our tests the cohesive energies of 22 transition metals missed by 0.4 eV per atom on average, and a compound carries its elements' errors in proportion.", "The states at the Fermi level are averaged over about 0.1 eV.", "A label such as Ag1 counts that element's sites, in the structure's order.", "The formation energy is relative to ω-Zr (lower in r²SCAN than its usual form), fcc Ag and fcc Al.", "Our list of phases has no other structure of this formula, so none was compared."], "values": {"formation_energy_eV_per_atom": -0.214, "energy_above_hull_meV_per_atom": 103, "cohesive_energy_eV_per_atom": 4.1, "band_gap_eV": 0.0, "states_at_fermi_level_per_eV_per_atom": 0.43, "unenhanced_sommerfeld_coefficient_mJ_per_K2_per_mol_of_atoms": 1.01, "density_g_per_cm3": 7.21, "volume_Å3_per_atom": 18.43, "magnetic_order": "none", "dimensions_of_bonding": 3, "is_polar": false, "nearest_neighbours_Å": {"Al–Al": 2.58, "Ag–Al": 2.72, "Ag–Ag": 2.78, "Zr–Al": 2.87}, "neighbours": {"Zr": "6 Al (4 at 2.87 and 2 at 2.93 Å), 5 Ag (1 at 3.03 and 4 at 3.12 Å) and 2 Zr at 3.10 Å", "Ag1": "10 Ag (8 at 3.00 and 2 at 3.10 Å) and 2 Zr at 3.03 Å [cuboctahedron]", "Ag2": "1 Al at 2.72 Å, 7 Ag (1 at 2.78, 4 at 3.00 and 2 at 3.10 Å) and 4 Zr at 3.12 Å [cuboctahedron]", "Al": "4 Al (2 at 2.58 and 2 at 3.10 Å), 1 Ag at 2.72 Å and 6 Zr (4 at 2.87 and 2 at 2.93 Å)"}, "lowest_mixture_of_other_formulas": [{"formula": "Ag", "share_of_atoms": 0.381}, {"formula": "Zr4Al3", "space_group": "P6/mmm", "share_of_atoms": 0.333, "formation_energy_eV_per_atom": -0.512, "structure_is_from": "the Materials Project"}, {"formula": "Zr2AgAl3", "space_group": "P6_3/mmc", "share_of_atoms": 0.286, "formation_energy_eV_per_atom": -0.51, "structure_is_from": "our own calculations"}], "energy_above_that_mixture_meV_per_atom": 103}, "structure": {"cell": {"a": 4.32, "b": 19.256, "c": 3.101}, "sites": [["Zr", "4i", 0, 0.1573, 0], ["Ag", "2a", 0, 0, 0], ["Ag", "4j", 0, 0.4278, 0.5], ["Al", "4j", 0, 0.2866, 0.5]], "relaxed_in": "r²SCAN", "before_relaxation": {"source": "a calculated one from the Alexandria database", "space_group": "Cmmm", "cell": {"a": 4.346, "b": 19.426, "c": 3.118}, "sites": [["Zr", "4i", 0, 0.1578, 0], ["Ag", "2a", 0, 0, 0], ["Ag", "4j", 0, 0.4269, 0.5], ["Al", "4j", 0, 0.2865, 0.5]]}}, "notes_on_the_results": {"notes": ["No lower state came from starting with parallel or opposed spins."]}, "run_times": {"relaxation_and_ground_state": ["The learned potential PET-MAD, first guess at the structure, which DFT may not use (7 atoms): 12 s on 4 vCPUs (AMD EPYC).", "r²SCAN single point, 10 runs: from 8 s (7 atoms, 297 k-points, light settings) to 29 s (14 atoms, 120 k-points, spin-polarised, light settings) on 4 vCPUs (AMD EPYC), summing to 2.5 min.", "r²SCAN single point, 2 runs (14 atoms, 120 k-points, spin-polarised, light settings): 9 to 11 s each on 16 vCPUs (AMD EPYC).", "r²SCAN relaxation (7 atoms, 280 k-points, 5 steps): 19 s on 4 vCPUs (AMD EPYC).", "r²SCAN relaxation (7 atoms, 704 k-points, 4 steps): 11 s on 16 vCPUs (AMD EPYC).", "r²SCAN single point with band energies (7 atoms, 320 k-points, bands at 310 k-points): 9 s on 16 vCPUs (AMD EPYC).", "Together these used 23 vCPU-minutes."]}}